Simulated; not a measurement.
{"formula": "La3Ir4Zn4", "space_group": "Immm", "property": "optical response and colour of a metal", "method": {"name": "r²SCAN", "program": "dft", "known_error": "In our tests on 21 metals, its reflectance near 633 nm missed the measured one by 4 percentage points in the median, but by 19 to 28 in copper, TiN and AuAl₂, and in an earlier test by 38 in VN."}, "notes": ["The spectrum is that of independent particles, without local fields or spin–orbit coupling. The free electrons' damping isn't calculated, but taken as 0.1 eV. The transitions between bands are smeared by 0.1 eV, and their lifetimes, which would smooth peaks and dips, are left out.", "A reflectance is a flat surface's at normal incidence, and the colour is that of its mirror reflection in daylight. They and ε are means over polarisations. The film is free-standing and has that mean ε, and the sunlight is AM1.5G. The sphere is far smaller than the wavelength, and a value for a range is a mean over photon energy.", "r²SCAN misplaces the f levels of La, so the transitions from or to them are unreliable.", "The lowest plasmon is taken as the first energy at which ε₁ rises through zero with an ε₂ under 2, or under 5 if that zero is sharp. The strongest peak of energy loss can lie far higher. Over 8 eV ε₁ often grazes zero, so the plasmon can be many eV wide, and another zero could have counted. Its energy hasn't been tested against measurement."], "structure": {"cell": {"a": 4.222, "b": 7.222, "c": 14.228}, "sites": [["La", "2a", 0, 0, 0], ["La", "4j", 0.5, 0, 0.37], ["Ir", "4h", 0, 0.18, 0.5], ["Ir", "4i", 0, 0, 0.2174], ["Zn", "8l", 0, 0.3124, 0.3297]], "relaxed_in": "r²SCAN", "starting_structure": "a calculated one from the Alexandria database"}, "values": {"unscreened_plasma_energy_of_free_electrons_eV": 3.11, "least_unscreened_plasma_energy_over_polarisations_eV": 2.39, "polarisation_of_plasmon_and_onset": "along a", "lowest_plasmon_eV": 13.29, "interband_onset_eV": null, "reflectance_percent": {"450 nm": 60, "550 nm": 60, "633 nm": 60, "650 nm": 60}, "permittivity_at_633_nm": {"ε1": 0.62, "ε2": 29}, "interband_ε2": {"0.5 eV": 52, "0.75 eV": 47, "1 eV": 38, "1.25 eV": 37, "1.5 eV": 36, "2 eV": 29, "3 eV": 15, "5 eV": 6.9}, "colour_CIELAB": {"L*": 82, "a*": 0, "b*": 0, "C*": 0}, "sunlight_absorbed_by_an_opaque_piece_percent": 39, "daylight_through_a_10_nm_film_percent": 16, "width_of_hyperbolic_range_eV": 0.0, "absorption_of_a_small_sphere_in_water_um2_per_um3": {"400 to 700 nm": 13, "700 to 1350 nm": 3.6}, "mean_interband_ε2_from_800_to_2500_nm": 42}, "ground_state": {"method": "r²SCAN", "program": "dft", "energy_above_hull_meV_per_atom": 62, "magnetic_order": "none"}, "notes_on_the_results": {"notes": ["The free electrons' plasma energy is 3.11 eV (3.6 along a, 3.2 along b and 2.4 along c). The plasmon is given for light polarised along a, where the crystal conducts best. That polarisation's ε₁ first rises through zero at 0.44 eV, but with an ε₂ of 51 that is too damped to count as a plasmon. The lowest zero that is sharp, or has little loss, is the plasmon at 13.29 eV.", "For light polarised along a, the ε₂ of the transitions between bands is already over 1 at 0.3 eV, the lowest energy that is looked at, so no onset is given. A clear window, in which it stays under 1 just above the plasmon, is looked for only where the plasmon lies under 5 eV.", "At 633 nm, by axis, ε is −0.60 + 29i along a, −3.7 + 24i along b and 6.2 + 33i along c.", "The absorption of a small sphere of it in water has no strong, clear peak between 0.5 and 5 eV, but rises to 78 μm² per μm³ by 5 eV. The sphere's plasmon needs ε₁ near −3.5 and a small ε₂.", "From 1.44 eV to 2.17 eV, ε₁ is negative for one polarisation and positive for another, and that is the widest of several such stretches. But to count as hyperbolic it has to be larger in size than ε₂ in both, and no such range is 0.05 eV wide. Within that stretch it comes nearest at 1.68 eV, where ε is 4.2 + 37i along a, −7.8 + 29i along b and 10 + 35i along c."]}, "run_times": {"this_property": ["r²SCAN single point with independent-particle optics (11 atoms, 288 k-points, 144-point k-mesh for the optics, 195 bands, k·p interpolation between the k-points): 2.8 min on 4 vCPUs (AMD EPYC)."]}}